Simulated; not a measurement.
{"formula": "AgCuZnSnSe4", "space_group": "I-4", "property": "surface energy and band edges", "of": {"face": "(1 1 2)", "terminations": ["AgCuZnSn, with 2 Se at 0.75 Å beneath it as cut", "2 Se, with 2 Se at 0.16 Å and AgCuZnSn at 0.92 Å beneath it as cut"]}, "method": {"name": "r²SCAN+rVV10 on a slab", "program": "dft"}, "notes": ["The cut breaks 1.7 Ag–Se (2.61 Å), 1.7 Cu–Se (2.41 Å), 1.7 Sn–Se (2.58 Å) and 1.7 Zn–Se (2.44 Å) bonds per nm², for the two new faces together.", "The slab's two sides differ, so its energy and stress are their means, and any pair of numbers is in the order of the terminations.", "The slab is bare and stoichiometric. A learned potential (PET-OMat) chose its cut.", "The values leave out spin–orbit coupling.", "The remaining notes are on the crystal's structure and ground state.", "r²SCAN+rVV10 puts Cu's and Ag's filled d levels too high, so such a compound's gap is typically 0.6 to 1.1 eV too narrow, and can close."], "caution": "Some of these results are doubtful; see the notes after them.", "structure": {"cell": {"a": 5.804, "c": 11.531}, "sites": [["Ag", "2a", 0, 0, 0], ["Cu", "2c", 0, 0.5, 0.25], ["Zn", "2b", 0, 0, 0.5], ["Sn", "2d", 0, 0.5, 0.75], ["Se", "8g", 0.2257, 0.2497, 0.3727]], "relaxed_in": "r²SCAN+rVV10", "starting_structure": "a calculated one from the Open Quantum Materials Database", "slab": {"atoms": 48, "thickness_A": 20.1, "surface_cell": {"a": 7.08, "b": 8.21, "gamma": 90.0}}}, "values": {"mean_surface_energy_J_per_m2": null, "ionisation_energy_eV": null, "electron_affinity_eV": null}, "ground_state": {"method": "r²SCAN+rVV10", "program": "dft", "energy_above_hull_meV_per_atom": 21, "magnetic_order": "none"}, "notes_on_the_results": {"notes": ["As cut, the slab seems to have an electric field inside, from a polar cut or from charge that passes between its sides, and it wasn't relaxed. Another termination of this face needn't have one. Such a field tilts a slab's levels, and makes its energy depend on its thickness. So its figures are unreliable, and none is given as a value."], "on_the_method": {"known_error": "None applies, since it gives no value."}}, "run_times": {"this_property": ["The learned potential PET-OMat, first guess at the structure, which DFT may not use (8 atoms): 11 s on 4 vCPUs (AMD EPYC).", "The learned potential PET-OMat, screening and relaxations of candidate slabs, 5 runs (at most 128 atoms): from 50 s (1 face) to 2.8 min (14 faces) on 16 vCPUs, summing to 7.7 min.", "r²SCAN+rVV10 single point, 35 runs: from 18 s (24 atoms, 9 k-points, cell with vacuum) to 9.3 min (96 atoms, 28 k-points, cell with vacuum) on 16 vCPUs (AMD EPYC), summing to 83 min.", "r²SCAN+rVV10 single point, 8 runs: from 17 s (8 atoms, 144 k-points) to 1.9 min (8 atoms, 1,024 k-points) on 4 vCPUs, summing to 7.3 min.", "r²SCAN+rVV10 relaxation in a fixed cell, 7 runs (cell with vacuum): from 60 s (32 atoms, 12 k-points, 6 steps) to 4.2 min (64 atoms, 6 k-points, 12 steps) on 16 vCPUs (AMD EPYC), summing to 16 min.", "HSE06 single point with band energies, 2 runs (8 atoms, 75 k-points): 29 s (bands at 1 k-point) and 43 s (bands at 3 k-points) on 16 vCPUs (Intel Xeon).", "HSE06 single point, 3 runs: from 38 s (8 atoms, 75 k-points) to 33 min (32 atoms, 8 k-points, cell with vacuum) on 16 vCPUs (AMD EPYC), summing to 53 min.", "r²SCAN+rVV10 single point with band energies, 2 runs (8 atoms, bands at 1 k-point): 9 s (5×5×5 k-mesh) and 15 s (75 k-points) on 4 vCPUs (AMD EPYC).", "r²SCAN+rVV10 single point with band energies (48 atoms, 50 k-points, bands at 22 k-points, cell with vacuum): 4.4 min on 16 vCPUs (AMD EPYC).", "Together these used 44 vCPU-hours.", "These runs were for 9 cuts of its faces together."]}}